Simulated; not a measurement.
{"formula": "K3MnO4", "space_group": "I-42m", "property": "altermagnetism and spin splitting", "method": {"name": "r²SCAN+U (U = 1.7 eV on Mn)", "program": "dft", "known_error": "Its classing of a given order agreed with a second analysis for all 137 antiferromagnets in our tests, so it is as sure as the calculated order and structure."}, "notes": ["In the calculated order, spins are opposed in all of the Mn–Mn pairs at 5.75 Å and in none at 6.50 Å. The real crystal's pattern can be another.", "The remaining notes are on the crystal's structure and ground state.", "A real form can lie above another if it is made at high pressure or temperature. DFT can also misrank two forms, as r²SCAN puts rutile above anatase, and hcp Co above bcc.", "In our tests on oxides, the gap in r²SCAN with a U missed measured ones by 0.5 eV on average, and was about as often too wide as too narrow.", "r²SCAN+U can choose the wrong magnetic order, or give one to a crystal that really has none."], "caution": "The crystal's structure or ground state is in some doubt; see the notes after the results.", "values": {"is_altermagnet": false, "largest_spin_moment_within_a_sphere_μB": 1.57}, "structure": {"cell": {"a": 6.497, "c": 6.925}, "sites": [["K", "2a", 0, 0, 0], ["K", "4d", 0, 0.5, 0.25], ["Mn", "2b", 0, 0, 0.5], ["O", "8i", 0.1516, 0.1516, 0.3599]], "relaxed_in": "r²SCAN+U (U = 1.7 eV on Mn)", "starting_structure": "a calculated one from the Materials Project"}, "ground_state": {"method": "r²SCAN+U", "program": "dft", "energy_above_hull_meV_per_atom": 67, "magnetic_order": "antiferromagnetic"}, "notes_on_the_results": {"notes": ["It isn't an altermagnet, since a translation takes one spin's atoms to the other's, which makes the two spins' bands the same at every k-point. None of the orders that were searched is one.", "The remaining notes are on the crystal's structure and ground state.", "The crystal lies 67 meV per atom above another structure of this formula, one built by analogy with a form of K₃CrO₄, in space group Pnma."]}}